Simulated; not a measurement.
{"formula": "P3N5", "space_group": "Imm2", "property": "Seebeck coefficient against doping and temperature", "of": {"carriers": "holes"}, "method": {"name": "Boltzmann equation at a constant relaxation time, on r²SCAN's bands with spin–orbit coupling", "program": "The DFT code and BoltzTraP2 26.3.1", "known_error": "In our only tests with gaps over 1 eV in r²SCAN, on three oxides and TiCoSb, whose gaps reach 2.2 eV, it fell short of all 14 measured coefficients, typically by a third."}, "notes": ["BoltzTraP2 interpolated the bands from 553 k-points that symmetry leaves distinct, and misses further points near the edges by about 1 meV.", "Each mass is that of one parabolic band with as many holes and the same conductivity or Seebeck coefficient.", "The values without an axis are for grains of all orientations side by side.", "While one sign of carrier conducts, the coefficient depends on how the relaxation time changes with energy, and not on its length. The second set of values has scattering in proportion to the density of states, which in doped crystals missed measurements by more, nearly always falling short, and sometimes had the wrong sign.", "Doping only moves the Fermi level in the static crystal's bands, which is crude at 10²¹ per cm³. Phonon drag and polarons are left out, and whether the crystal can be so doped or so heated isn't calculated.", "The remaining notes are on the crystal's structure and ground state.", "The measured crystal that matches it was made under high pressure, and may be only metastable at normal pressure.", "A real form can lie above another if it is made at high pressure or temperature. DFT can also misrank two forms, as r²SCAN puts rutile above anatase, and hcp Co above bcc.", "The gap in r²SCAN is typically 20 to 30% too narrow, by our tests."], "caution": "Some of these results are doubtful; see the notes after them.", "structure": {"cell": {"a": 2.616, "b": 12.933, "c": 4.433}, "sites": [["P", "2a", 0, 0, 0], ["P", "4d", 0, 0.3176, 0.1532], ["N", "2b", 0, 0.5, 0.6971], ["N", "4d", 0, 0.1039, 0.7769], ["N", "4d", 0, 0.2249, 0.427]], "relaxed_in": "r²SCAN", "starting_structure": "a measured one from the Crystallography Open Database"}, "values": {"net_doping_per_cm3": [1e+18, 1e+19, 1e+20, 1e+21], "seebeck_coefficient_microvolt_per_K": {"300 K": [649, 451, 256, 84], "600 K": [725, 527, 330, 141], "900 K": [768, 570, 372, 179]}, "seebeck_coefficient_with_scattering_by_density_of_states_microvolt_per_K": {"300 K": [608, 410, 221, 67], "600 K": [694, 495, 299, 117], "900 K": [737, 539, 342, 151]}, "seebeck_coefficient_by_axis_microvolt_per_K": {"a": {"300 K": [658, 460, 266, 98], "600 K": [744, 546, 349, 161], "900 K": [792, 594, 396, 203]}, "b": {"300 K": [647, 449, 254, 82], "600 K": [722, 524, 326, 137], "900 K": [763, 565, 367, 174]}, "c": {"300 K": [662, 464, 267, 90], "600 K": [738, 539, 342, 153], "900 K": [784, 586, 388, 196]}}, "conductivity_over_relaxation_time_1e18_per_ohm_m_s": {"300 K": [0.027, 0.27, 2.7, 25], "600 K": [0.025, 0.25, 2.5, 24], "900 K": [0.024, 0.24, 2.4, 23]}, "conductivity_over_relaxation_time_by_axis_1e18_per_ohm_m_s": {"a": {"300 K": [0.0074, 0.074, 0.74, 7.9], "600 K": [0.0078, 0.078, 0.79, 8.3], "900 K": [0.0082, 0.082, 0.83, 8.5]}, "b": {"300 K": [0.067, 0.67, 6.6, 62], "600 K": [0.062, 0.62, 6.2, 59], "900 K": [0.058, 0.58, 5.8, 55]}, "c": {"300 K": [0.0057, 0.057, 0.58, 6.1], "600 K": [0.006, 0.06, 0.6, 6.1], "900 K": [0.006, 0.06, 0.61, 6.1]}}, "fermi_level_below_the_valence_band_top_eV": {"300 K": [-0.13, -0.07, -0.01, 0.1], "600 K": [-0.31, -0.2, -0.07, 0.09], "900 K": [-0.52, -0.34, -0.16, 0.06]}, "conductivity_mass_in_electron_masses": {"300 K": [1.1, 1.1, 1.1, 1.1], "600 K": [1.1, 1.1, 1.1, 1.2], "900 K": [1.2, 1.2, 1.2, 1.2]}, "seebeck_mass_in_electron_masses": {"300 K": [3.3, 3.3, 3.3, 2.9], "600 K": [3.0, 3.0, 3.0, 2.8], "900 K": [2.8, 2.8, 2.8, 2.7]}, "highest_power_factor_over_relaxation_time_1e10_W_per_m_K2_s": {"300 K": 22, "600 K": 49, "900 K": 75}, "doping_at_that_power_factor_per_cm3": {"300 K": 4e+20, "600 K": 8e+20, "900 K": 1e+21}, "seebeck_coefficient_at_that_power_factor_microvolt_per_K": {"300 K": 152, "600 K": 159, "900 K": 179}, "gap_of_these_bands_eV": 3.21}, "ground_state": {"method": "r²SCAN", "program": "dft", "energy_above_hull_meV_per_atom": 88, "magnetic_order": "none"}, "notes_on_the_results": {"notes": ["The bands have a gap of 3.21 eV, against a gap of 3.22 eV without spin–orbit coupling.", "Within 0.3 eV of their top, the valence bands have maxima at a point near k = (0.16, 1, 0.01) (2 valleys). Here k is in the reciprocal axes of the conventional cell. Valleys with a barrier of under 15 meV between them count as one.", "The highest power factor is sought among the dopings of 10¹⁷ to 10²¹ per cm³ that give the coefficient the carriers' own sign, and leave the Fermi level within 0.5 eV of the gap. At 900 K it is still rising at one of those limits.", "The remaining notes are on the crystal's structure and ground state.", "The crystal lies 88 meV per atom above another structure of this formula, one from the Materials Project in space group C2/c."]}, "run_times": {"this_property": ["r²SCAN+SOC single point with band energies, 3 runs (8 atoms, 135 k-points): from 9 s (bands at 93 k-points) to 19 s (bands at 242 k-points) on 16 vCPUs (AMD EPYC), summing to 41 s.", "BoltzTraP2, band interpolation and Boltzmann transport (8 atoms, 8 bands, 553 irreducible k-points): 9 s on 4 vCPUs (AMD EPYC).", "BoltzTraP2, band interpolation and search for valleys (8 atoms, 8 bands, 553 irreducible k-points): 7 s on 4 vCPUs (AMD EPYC).", "Together these used 12 vCPU-minutes."]}}